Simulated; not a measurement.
{"formula": "C6H5O3PSn", "space_group": "Cc", "property": "refractive index and optical absorption", "method": {"name": "r²SCAN+rVV10 by independent particles, moved to HSE06's gap, without excitons, local fields, phonons or spin–orbit coupling", "program": "dft", "known_error": "In our tests on 54 crystals with direct gaps over 1.2 eV, it missed the refractive index measured below the gap by 3% on average, while Abbe numbers were about a quarter too high, and absorption near the edge was often only half the measured."}, "notes": ["Local fields would lower the index and the absorption most for light polarised perpendicular to its layers. In our tests on four layered semiconductors, that index less the one within the layers was 0.2 to 0.6 too high, so a large birefringence may be half the real one, and a small one many times too small or of the wrong sign.", "Coordinates of k are in the reciprocal axes of the conventional cell.", "The remaining notes are on the crystal's structure and ground state.", "The gap in r²SCAN+rVV10 is typically 20 to 30% too narrow, by our tests."], "caution": "The crystal's structure or ground state is in some doubt; see the notes after the results.", "values": {"refractive_index_at_long_wavelengths": 1.82, "electronic_permittivity": 3.33, "refractive_index_at_589_nm": 1.87, "refractive_index_at_589_nm_by_polarisation": {"at 47° from a": 1.76, "along b": 1.93, "at 30° from c": 1.93}, "birefringence_at_long_wavelengths": 0.156, "birefringence_at_589_nm": 0.173, "abbe_number": 24, "onset_of_direct_absorption_at_1_per_μm_eV": 4.6, "onset_above_band_gap_eV": 0.03, "onset_of_direct_absorption_at_10_per_μm_eV": 4.87, "direct_absorption_at_589_nm_per_μm": 0, "efficiency_of_an_ideal_solar_cell_0.5_μm_thick_by_direct_absorption_percent": 0.0}, "structure": {"cell": {"a": 4.873, "b": 23.131, "c": 6.821, "beta": 107.19}, "sites": [["Sn", "4a", 0, 0.0594, 0], ["H", "4a", -0.1525, 0.2487, 0.6152], ["H", "4a", 0.1969, 0.4138, 0.8509], ["H", "4a", 0.163, 0.3329, 0.6089], ["H", "4a", 0.1314, 0.1757, 0.6238], ["H", "4a", 0.0923, 0.2568, 0.3762], ["C", "4a", -0.1275, 0.2833, 0.7262], ["C", "4a", 0.065, 0.3763, 0.8572], ["C", "4a", 0.0456, 0.3307, 0.721], ["C", "4a", 0.2475, 0.1745, 0.5107], ["C", "4a", 0.2268, 0.2196, 0.3731], ["C", "4a", 0.4119, 0.1257, 0.5011], ["P", "4a", 0.3857, 0.0628, 0.6486], ["O", "4a", 0.1711, 0.0235, 0.497], ["O", "4a", 0.1808, 0.4669, 0.2241], ["O", "4a", 0.2795, 0.084, 0.8256]], "relaxed_in": "r²SCAN+rVV10", "starting_structure": "a measured one from the Crystallography Open Database"}, "ground_state": {"method": "r²SCAN+rVV10", "program": "dft", "energy_above_hull_meV_per_atom": 118, "magnetic_order": "none"}, "notes_on_the_results": {"notes": ["Every transition is moved up by 0.76 eV, which makes the least direct gap 4.60 eV, as in HSE06. That is also its band gap, to within 0.02 eV.", "The transition across r²SCAN+rVV10's least direct gap, at a point near k = (0.03, 0, 0.4), is weak: its Kane energy 2|p|²/m is 0.25 eV, as a mean over polarisations. The first transition at that point whose mean Kane energy is 1 eV or more lies 0.78 eV higher.", "The polarisations' onsets lie close together: their spread, from where one reaches 1 per μm to where all do, is 0.03 eV.", "Up to 12 eV, the mean ε₂, smoothed, has peaks of 5.9 at 6.1 eV and 2.4 at 7.7 eV.", "The onsets share the error of HSE06's gap. In our tests on crystals other than halides to which it gave 4 to 6 eV, HSE06 missed 14 measured band gaps by 0.4 eV on average, nearly always too narrow, and 28 edges of absorption by as much, either way.", "The remaining notes are on the crystal's structure and ground state.", "The crystal's relaxation moved far from the starting structure.", "Its volume ends 7% smaller and its cell's b ends 6% shorter than in the measured structure from which it began. The calculation leaves out thermal and zero-point expansion."]}, "run_times": {"this_property": ["HSE06 single point with band energies (32 atoms, 15 k-points, bands at 9 k-points): 47 s on 16 vCPUs (AMD EPYC).", "r²SCAN+rVV10 single point with independent-particle optics, 2 runs (32 atoms, 48 k-points): 32 s (1 k-point for the optics, 52 empty bands) and 6.8 min (85 empty bands) on 16 vCPUs (AMD EPYC).", "Together these used 2.2 vCPU-hours."]}}